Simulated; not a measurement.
{"film": "amorphous GeSe", "guest": "Os", "method": "Plane-wave PAW DFT in our DFT code, at Γ, in fixed periodic cells with one added atom of the guest. Many starts were proposed by a learned potential, and r²SCAN found every structure here, with a cutoff of 330 eV, coarse grids and a held total spin. Energies are single points at those structures, with a free spin and the program's search for lower electronic states, in r²SCAN, r²SCAN+rVV10 and PBEsol at 570 eV, and in HSE06 and DD-PBE0 at 510 eV. (The cutoffs are smooth, and the program's warnings quote their upper ends, 10% higher.) Another method may prefer another site, spin or path than r²SCAN's. DD-PBE0 is PBE0 with 1/ε∞ of exact exchange, here 0.11. A full shell with a wide gap was tested for a magnetic state only in r²SCAN. There is no spin–orbit coupling, and no thermal or zero-point term. A cell's highest filled and lowest empty Kohn–Sham levels are given where they lie at the guest, shifted for its images, which can put them outside the gap.", "cells": "The film is modelled by 6 periodic cells, with no surface, which were chosen from 10 for a low energy and a wide gap. First a learned NEP potential quenched them from the melt at a median rate of about 0.5 K/ps under 0.3 GPa, and the learned PET-MAD-S 1.6 annealed those. r²SCAN, in an earlier build of our DFT code, then aged each by keeping whichever of over 100 local disturbances lowered it, and r²SCAN+rVV10 relaxed it to zero stress. This record uses 2 of them.", "check_against_measurements": "We found no measured energy of solution or charge level to check these against. In As₂Se₃, cells with Cu, Ag or Au are stablest at −1 at mid-gap, while tracers of all three drift as about +1 in the real glass. In HSE06, +1 lies under 0.1 eV higher (4% of the gap or less). The guest's Bader charge is nearly the same at both, so the glass holds the two further electrons. Ten ions' bonds in silica, two silicate glasses and As₂Se₃ were a mean of 3.7% from those in X-ray absorption, and mostly too long, which missed our mark of 3%. The measured ions have compensating charges nearby, which these lack, and six are in a glass of another composition.", "known_errors": "Cells scatter by a median 0.14 eV, and in 10 trials another seed's first search moved the stablest energy by a mean of 0.15 eV (each about 6% of a typical one), and at worst by 0.65 eV. In cells four times as large, 9 energies at charge +1 moved by a mean of 0.02 eV (about 1%), 16 at +2 by 0.10 eV (2%), and 10 at higher charges by 0.25 eV (5%), and at worst by 0.53 eV. About a tenth of charged sites have a potential that is centred away from the guest, and can be further off. VASP's r²SCAN, at the same structures, differed from 21 energies of solution by a mean of 0.04 eV (1.5%). A search twice as hard found a site over 0.1 eV lower for 16 of 81 charges, and ended that much higher for 3. Real films have rarer and deeper sites, and other defects, than a few small cells do, and their density may differ.", "film_alone": {"atoms_in_a_cell": {"Ge": 52, "Se": 52}, "density_g_per_cm3": 4.72, "r²SCAN_permittivity_at_Γ_as_a_median_of_three_cells": {"static": 15.19, "optical": 8.98}, "gap_at_Γ_eV": {"r²SCAN": 0.98, "r²SCAN+rVV10": 0.97, "PBEsol": 0.78, "HSE06": 1.33, "DD-PBE0": 1.3}}, "definitions": "An energy of solution is that of moving one atom from its own crystal (hcp Os, relaxed in each semilocal method on a dense mesh), or from the vacuum, to the lowest site found in a cell. Any electrons go to or from the middle of that method's gap. A real contact sets another Fermi level, and each eV higher adds the charge × 1 eV, so a negative energy needn't mean that the metal dissolves. A charge is the whole cell's, and needn't be the guest's oxidation state. Its images are corrected by Kumagai and Oba's scheme. Charges from −1 to +4 were tried. A learned potential relaxed over 100 starts in a cell, in its voids and its bonds, and at each charge r²SCAN relaxed the lowest few and some others. The guest replaces no atom, so a slow reaction with the film could end lower. A charge has values only if r²SCAN leaves no loose electron, hole or spin in the film in at least half of the cells, though the film's own bonds may take up or give a pair of electrons. A level under 0 or over the gap lies in a band. Two of the film's atoms count as bonded up to 0.33 Å over their covalent radii's sum, unless both are Si, Ge, B or P and they share two or more N, O or C neighbours. A bond is listed as broken or made only if their distance also changes by over 0.5 Å, and a metal's contacts with metals, Si or Ge aren't listed.", "stablest_charge_at_mid-gap": {"r²SCAN": "0", "r²SCAN+rVV10": "0", "PBEsol": "0", "HSE06": "0", "DD-PBE0": "0"}, "its_mean_energy_of_solution_eV": {"from_its_crystal": {"r²SCAN": 0.06, "r²SCAN+rVV10": 0.11, "PBEsol": 0.18}, "from_the_free_atom": {"r²SCAN": -8.03, "r²SCAN+rVV10": -8.45, "PBEsol": -9.28, "HSE06": -7.59, "DD-PBE0": -7.81}}, "references'_moments_μB": {"the_free_atom": 4.0}, "mean_charge_levels_over_the_valence_edge_eV": {"r²SCAN": {"+4/+2": -0.15, "+2/0": 0.16, "0/−1": 0.82}, "r²SCAN+rVV10": {"+4/+2": -0.15, "+2/0": 0.16, "0/−1": 0.81}, "PBEsol": {"+4/+2": -0.06, "+2/0": 0.11, "0/−1": 0.73}, "HSE06": {"+4/+2": 0.02, "+2/0": 0.35, "0/−1": 1.09}, "DD-PBE0": {"+4/+2": 0.08, "+2/0": 0.37, "0/−1": 1.02}}, "methods_agree_on": {"the_stablest_charge": true, "the_sign_from_its_crystal": true, "the_sign_from_the_free_atom": true}, "by_charge": {"−1": {"mean_from_its_crystal_eV": {"r²SCAN": 0.39, "r²SCAN+rVV10": 0.43, "PBEsol": 0.52}, "mean_from_the_free_atom_eV": {"r²SCAN": -7.69, "r²SCAN+rVV10": -8.13, "PBEsol": -8.95, "HSE06": -7.17, "DD-PBE0": -7.44}, "r²SCAN_lowest_sites": {"cell 1": {"from_its_crystal_eV": 0.42, "charge_correction_in_that_eV": 0.07, "film's_bonds_changed": {"broken": {"Ge–Se": 4, "Ge–Ge": 1}, "made": {"Ge–Ge": 1, "Ge–Se": 3}}, "neighbours_Å": "Ge 2.40, Ge 2.43, Ge 2.48, Se 2.49, Se 2.52, Se 2.56", "guest's_Bader_charge_e": -0.06, "cell's_moment_μB": 1.0, "guest's_Hirshfeld_moment_μB": 0.01, "atoms_within_3.6_Å_of_the_guest_xyz": "Ge 2.28 0.74 0.04; Ge -0.42 2.39 -0.13; Ge -2.09 -1.28 0.35; Se 0.01 0.29 2.47; Se 0.04 0.02 -2.52; Se 1.01 -2.35 -0.09; Ge 3.22 -1.49 0.51"}, "cell 2": {"from_its_crystal_eV": 0.36, "charge_correction_in_that_eV": 0.12, "film's_bonds_changed": {"broken": {"Ge–Se": 6, "Ge–Ge": 1}, "made": {"Ge–Se": 4, "Ge–Ge": 1}}, "neighbours_Å": "Ge 2.37, Ge 2.38, Ge 2.38, Se 2.56, Se 2.56, Se 2.60", "guest's_Bader_charge_e": -0.13, "cell's_moment_μB": 1.0, "guest's_Hirshfeld_moment_μB": 0.12, "atoms_within_3.6_Å_of_the_guest_xyz": "Ge 1.63 1.26 1.16; Ge 0.94 0.14 -2.18; Ge -1.09 2.11 -0.21; Se 1.18 -2.27 -0.11; Se -0.70 -0.65 2.38; Se -2.25 -0.84 -1.01"}}}, "0": {"mean_from_its_crystal_eV": {"r²SCAN": 0.06, "r²SCAN+rVV10": 0.11, "PBEsol": 0.18}, "mean_from_the_free_atom_eV": {"r²SCAN": -8.03, "r²SCAN+rVV10": -8.45, "PBEsol": -9.28, "HSE06": -7.59, "DD-PBE0": -7.81}, "r²SCAN_lowest_sites": {"cell 1": {"from_its_crystal_eV": 0.11, "film's_bonds_changed": {"broken": {"Ge–Se": 4, "Ge–Ge": 1}, "made": {"Ge–Ge": 1, "Ge–Se": 3}}, "neighbours_Å": "Ge 2.40, Ge 2.43, Ge 2.48, Se 2.49, Se 2.52, Se 2.56", "guest's_Bader_charge_e": -0.06, "cell's_moment_μB": 0, "atoms_within_3.6_Å_of_the_guest_xyz": "Ge 2.28 0.75 0.06; Ge -0.42 2.39 -0.14; Ge -2.09 -1.28 0.35; Se 0.00 0.32 2.47; Se 0.07 0.00 -2.52; Se 1.02 -2.34 -0.07; Ge 3.21 -1.46 0.56"}, "cell 2": {"from_its_crystal_eV": 0.01, "film's_bonds_changed": {"broken": {"Ge–Se": 6, "Ge–Ge": 1}, "made": {"Ge–Se": 3, "Ge–Ge": 1}}, "neighbours_Å": "Ge 2.37, Ge 2.38, Ge 2.39, Se 2.55, Se 2.56, Se 2.60", "guest's_Bader_charge_e": -0.1, "cell's_moment_μB": 0, "atoms_within_3.6_Å_of_the_guest_xyz": "Ge 0.86 0.17 -2.20; Ge 1.57 1.28 1.25; Ge -1.12 2.10 -0.20; Se 1.16 -2.28 -0.08; Se -0.73 -0.66 2.37; Se -2.26 -0.85 -0.98"}}}, "+2": {"mean_from_its_crystal_eV": {"r²SCAN": 0.72, "r²SCAN+rVV10": 0.77, "PBEsol": 0.75}, "mean_from_the_free_atom_eV": {"r²SCAN": -7.37, "r²SCAN+rVV10": -7.8, "PBEsol": -8.72, "HSE06": -6.96, "DD-PBE0": -7.24}, "r²SCAN_lowest_sites": {"cell 1": {"from_its_crystal_eV": 0.66, "charge_correction_in_that_eV": 0.18, "film's_bonds_changed": {"broken": {"Ge–Se": 3, "Ge–Ge": 1}, "made": {"Ge–Se": 2}}, "neighbours_Å": "Ge 2.35, Ge 2.46, Ge 2.47, Se 2.51, Se 2.52, Se 2.53", "guest's_Bader_charge_e": -0.06, "cell's_moment_μB": 0, "atoms_within_3.6_Å_of_the_guest_xyz": "Ge -0.95 2.13 -0.22; Ge -2.00 -1.39 0.36; Ge 2.05 1.37 0.14; Se 0.08 0.16 2.50; Se 0.16 -0.03 -2.52; Se 1.28 -2.17 -0.20"}, "cell 2": {"from_its_crystal_eV": 0.77, "charge_correction_in_that_eV": 0.21, "film's_bonds_changed": {"broken": {"Ge–Se": 2, "Ge–Ge": 1}, "made": {"Ge–Se": 1}}, "neighbours_Å": "Ge 2.38, Ge 2.39, Ge 2.40, Se 2.58, Se 2.61, Se 2.62", "guest's_Bader_charge_e": -0.11, "cell's_moment_μB": 0, "atoms_within_3.6_Å_of_the_guest_xyz": "Ge 0.89 0.13 -2.20; Ge -1.12 2.09 -0.24; Ge 1.47 1.41 1.27; Se -2.23 -0.89 -0.94; Se 1.26 -2.27 -0.15; Se -0.47 -0.91 2.42; Ge 1.74 -1.91 2.16"}}}, "+4": {"mean_from_its_crystal_eV": {"r²SCAN": 2.01, "r²SCAN+rVV10": 2.05, "PBEsol": 1.64}, "mean_from_the_free_atom_eV": {"r²SCAN": -6.08, "r²SCAN+rVV10": -6.52, "PBEsol": -7.82, "HSE06": -5.68, "DD-PBE0": -6.09}, "r²SCAN_lowest_sites": {"cell 1": {"from_its_crystal_eV": 2.31, "charge_correction_in_that_eV": 0.77, "film's_bonds_changed": {"broken": {"Ge–Se": 4, "Ge–Ge": 1}, "made": {"Ge–Se": 5, "Ge–Ge": 1}}, "neighbours_Å": "Ge 2.42, Ge 2.43, Ge 2.47, Se 2.49, Se 2.52, Se 2.56", "guest's_Bader_charge_e": -0.02, "cell's_moment_μB": 0, "atoms_within_3.6_Å_of_the_guest_xyz": "Ge 2.28 0.79 0.07; Ge -0.35 2.40 -0.18; Ge -2.09 -1.29 0.27; Se -0.01 0.32 2.47; Se 0.07 0.02 -2.52; Se 1.10 -2.31 0.01"}, "cell 2": {"from_its_crystal_eV": 1.7, "charge_correction_in_that_eV": 0.84, "film's_bonds_changed": {"broken": {"Ge–Ge": 3, "Ge–Se": 8}, "made": {"Ge–Se": 10}}, "neighbours_Å": "Ge 2.38, Ge 2.43, Ge 2.44, Se 2.53, Se 2.56, Se 2.68", "guest's_Bader_charge_e": -0.04, "cell's_moment_μB": 0, "atoms_within_3.6_Å_of_the_guest_xyz": "Ge -0.80 2.19 -0.46; Ge 1.13 -0.10 -2.15; Ge 1.60 1.13 1.46; Se -1.98 -1.09 -1.14; Se -1.48 -0.32 2.06; Se 1.14 -2.42 0.08; Ge 1.40 -1.91 2.45; Ge -3.06 -1.68 0.88"}}}}, "charges_with_no_value": {"+1": "In r²SCAN a hole lies in the film, or in a new bond between its anions, in most or all of the cells.", "+3": "In r²SCAN a hole lies in the film, or in a new bond between its anions, in most or all of the cells."}, "doubts": ["Some of these results are doubtful; see the notes after them."], "notes_on_the_results": {"doubts": ["At charge −1 in cell 1, in PBEsol, an electron lies in the film, away from the guest.", "At charge −1 in cell 1, in r²SCAN, r²SCAN+rVV10, HSE06 and DD-PBE0, much of the spin lies in the film, away from the guest.", "At charge −1 in cell 2, the charge may only just stay at the guest, as it didn't in the search's first look, which can have been at another site.", "At charge +2 in cell 2, the film ends 0.10 eV lower in r²SCAN once the guest is taken out again, and that gain isn't counted.", "At charge +4 in cell 1, in r²SCAN, r²SCAN+rVV10, PBEsol, HSE06 and DD-PBE0, a hole lies in the film, or in a new bond between its anions."]}, "run_times": ["the guest's starting places, by geometry alone, 2 runs: 7 to 13 s each on 4 vCPUs (AMD EPYC 9755).", "relaxations with a learned potential, and not DFT, 24 runs (105 atoms): 2 to 19 s each on one shared H100.", "relaxations at each charge, in r²SCAN at the searches' cutoff, in our DFT code, 2 runs (105 atoms): 452 to 537 s each on one H100.", "single points in r²SCAN, then r²SCAN+rVV10, then PBEsol, with the search for lower states, in our DFT code, 12 runs (104 to 105 atoms): 242 to 1,341 s each on 8 vCPUs (AMD EPYC, AMD EPYC 9755).", "single points in HSE06, then DD-PBE0, with the search for lower states, in our DFT code, 2 runs (104 atoms): 42 to 49 s each on one H200.", "relaxations at each charge, in r²SCAN at the searches' cutoff, in our DFT code, 2 runs (105 atoms): 5,758 to 6,970 s each on 4 vCPUs (AMD EPYC 9755).", "single points in HSE06, then DD-PBE0, with the search for lower states, in our DFT code, 10 runs (105 atoms): 45 to 82 s each on one H100.", "relaxations of the film with the guest taken out, in r²SCAN at the searches' cutoff, in our DFT code, 2 runs (104 atoms): 1,916 to 2,117 s each on 4 vCPUs (AMD EPYC 9755).", "single points in r²SCAN, with the search for lower states, in our DFT code, 2 runs (104 atoms): 163 to 1,035 s each on 8 vCPUs (AMD EPYC 9755).", "the free atom in r²SCAN, in our DFT code (1 atoms): 30 s on 8 vCPUs (AMD EPYC).", "the free atom in r²SCAN+rVV10, in our DFT code (1 atoms): 38 s on 8 vCPUs (AMD EPYC).", "the free atom in PBEsol, in our DFT code (1 atoms): 22 s on 8 vCPUs (AMD EPYC).", "the free atom in HSE06, in our DFT code (1 atoms): 49 s on 8 vCPUs (AMD EPYC).", "the free atom in DD-PBE0, in our DFT code (1 atoms): 41 s on 8 vCPUs (AMD EPYC).", "the guest's own crystal, relaxed in r²SCAN, in our DFT code (2 atoms): 19 s on 8 vCPUs (AMD EPYC).", "the guest's own crystal, relaxed in r²SCAN+rVV10, in our DFT code (2 atoms): 22 s on 8 vCPUs (AMD EPYC).", "the guest's own crystal, relaxed in PBEsol, in our DFT code (2 atoms): 13 s on 8 vCPUs (AMD EPYC)."]}